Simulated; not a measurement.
{"formula": "TlCuZrS3", "space_group": "Cmcm", "property": "Bader charges", "method": {"name": "r²SCAN, with Bader's analysis of the density", "program": "our DFT code", "known_error": "In our tests on over 100 crystals, our DFT code's and VASP's mean charges of an element differed by 0.01 e in the median, and by about 0.3 e at most, in perchlorates, where our DFT code's match a calculation with all the electrons."}, "notes": ["A Bader charge is not an oxidation state: in a salt it's usually smaller, and in an alloy it also counts how the atoms share the space.", "Our own script averages the atoms' charges, and gives any maximum of the density on a bond between two like atoms of a non-metal or metalloid to those atoms.", "The values leave out spin–orbit coupling.", "The remaining notes are on the crystal's structure and ground state.", "r²SCAN puts Cu's and Ag's filled d levels too high, so such a compound's gap is typically 0.6 to 1.1 eV too narrow, and can close."], "structure": {"cell": {"a": 3.732, "b": 14.228, "c": 9.809}, "sites": [["Tl", "4c", 0, 0.2567, 0.25], ["Cu", "4c", 0, 0.5375, 0.25], ["Zr", "4a", 0, 0, 0], ["S", "4c", 0, 0.9394, 0.25], ["S", "8f", 0, 0.3787, 0.5519]], "relaxed_in": "r²SCAN", "starting_structure": "a calculated one from the Materials Project"}, "values": {"mean_charges_e": {"Tl": 0.7, "Cu": 0.46, "Zr": 2.15, "S": -1.1}, "mean_basin_volumes_Å3": {"Tl": 28.2, "Cu": 12.3, "Zr": 12.4, "S": 25.7}}, "ground_state": {"method": "r²SCAN", "program": "our DFT code", "energy_above_hull_meV_per_atom": 0, "magnetic_order": "none"}, "run_times": {"this_property": ["Our DFT code, r²SCAN single point with Bader charges (12 atoms, 144 k-points): 21 s on 4 vCPUs (AMD EPYC)."]}}